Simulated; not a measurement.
{"material": "amorphous Y₀.₉Nb₀.₁O₁.₆ on GaN", "family": "amorphous insulators on GaN and silicon carbide", "design": {"channel": "GaN", "host": "Y", "guest": "Nb", "share": 0.1, "nitrogen": 0}, "what": "one periodic stack of amorphous Y₀.₉Nb₀.₁O₁.₆ and GaN(0001), with two interfaces", "formula": "Ga120Nb4Y36H18N120O73", "method": "Quenched from the melt with the learned potential PET-MAD, and partly relaxed in r²SCAN with the channel's inner planes held. The barriers use this stack's line-up, HSE06 edges for the channel, and dielectric-dependent PBE0 edges for the vibrating glass. The channel is two mirrored halves, whose backs are capped with hydrogen and face each other across a gap.", "check_against_measurements": {"summary": "Barriers for holes were compared with 18 photoemission values from three groups, mostly of simple oxides on GaN. A change of insulator within one group's values was 0.63 eV off, against 1.03 eV for predicting no change, but among the metal oxides alone it was hardly better than predicting no change. Barriers for electrons failed the same check (1.6 eV off, no better than no change), and oxynitrides, the interface's own dipole and the other properties are unchecked.", "properties": {"barrier for holes": {"bar": "missed, with an error in a change of 0.63 eV, where 0.5 was allowed and predicting no change gives 1.03", "least_change_taken_as_resolved": "0.65 eV"}}, "failed": {"barrier for electrons": "an error in a change of 1.63 eV, against a bar of 0.50 and 1.60 for predicting no change"}}, "known_limit": "Against 12 measured cases on GaN and SiC, ten of this method's conduction edges were within about 0.8 eV, as often high as low. MgO's was about 3 eV too low, and that of an oxide of Al and Ti 1.5 eV too high. So a change in the barrier for electrons between insulators was no better than predicting none.", "caveats": ["By our own rule, a cell is partly crystallised if its cations' strongest Bragg peak is over half a perfect crystal's. Glassy ones have 0.15 to 0.4 of it, and some lie between.", "The hybrid's gaps of these glasses can miss those of real films by about 2 eV either way. Silica's is 9.9 eV against a measured 8.9 (Afanas'ev and Stesmans, 2000), and MgO's barriers on GaN are 2.3 eV for holes and 0.1 for electrons, against a measured 1.2 and 2.8 (Supardan and colleagues, 2019)."], "quench_ps": 13.8, "partly_crystallised": false, "strongest_bragg_peak_of_the_cations": 0.256, "barriers_ev": {"electrons": 1.159, "holes": 1.385}, "r2scan_gap_at_one_k_point_ev": 2.261, "largest_force_left_ev_angstrom": 0.164, "structure_from_learned_potential": {"lattice_angstrom": [[9.567, 5.524, 0.0], [-9.567, 5.524, 0.0], [0.0, 0.0, 46.03]], "sites_fractional": [["Ga", 0.0021, 0.5026, 0.601], ["Ga", 0.1717, 0.8351, 0.6126], ["Ga", 0.9977, 0.0004, 0.6119], ["Ga", 0.1668, 0.3348, 0.6079], ["Ga", 0.3343, 0.6627, 0.6129], ["Ga", 0.33, 0.1651, 0.6081], ["Ga", 0.4995, 0.499, 0.6077], ["Ga", 0.6639, 0.8282, 0.6109], ["Ga", 0.5021, 0.0015, 0.6092], ["Ga", 0.6694, 0.3323, 0.6097], ["Ga", 0.8353, 0.6678, 0.6114], ["Ga", 0.8303, 0.1626, 0.6087], ["N", 0.1705, 0.6692, 0.5961], ["N", 0.3326, 1.0, 0.5957], ["N", 0.1631, 0.1651, 0.5955], ["N", 0.3339, 0.5009, 0.5949], ["N", 0.4983, 0.8308, 0.5965], ["N", 0.501, 0.3315, 0.5957], ["N", 0.6682, 0.6639, 0.5958], ["N", 0.8314, 0.9962, 0.5958], ["N", 0.6676, 0.167, 0.5946], ["N", 0.8338, 0.5017, 0.5953], ["N", 0.0033, 0.8343, 0.5973], ["N", 0.9991, 0.333, 0.595], ["Ga", 0.1703, 0.6701, 0.5529], ["Ga", 0.3331, 0.9996, 0.5534], ["Ga", 0.1655, 0.1653, 0.5531], ["Ga", 0.3337, 0.5012, 0.553], ["Ga", 0.5002, 0.8328, 0.554], ["Ga", 0.5001, 0.333, 0.5531], ["Ga", 0.6674, 0.6671, 0.5534], ["Ga", 0.8331, 0.9985, 0.5536], ["Ga", 0.6664, 0.1664, 0.5529], ["Ga", 0.8312, 0.5006, 0.5523], ["Ga", 0.0009, 0.8338, 0.5545], ["Ga", 0.9996, 0.3313, 0.552], ["N", 0.0, 0.5, 0.5392], ["N", 0.1667, 0.8333, 0.5392], ["N", 0.0, 0.0, 0.5392], ["N", 0.1667, 0.3333, 0.5392], ["N", 0.3333, 0.6667, 0.5392], ["N", 0.3333, 0.1667, 0.5392], ["N", 0.5, 0.5, 0.5392], ["N", 0.6667, 0.8333, 0.5392], ["N", 0.5, 0.0, 0.5392], ["N", 0.6667, 0.3333, 0.5392], ["N", 0.8333, 0.6667, 0.5392], ["N", 0.8333, 0.1667, 0.5392], ["Ga", 0.0, 0.5, 0.4967], ["Ga", 0.1667, 0.8333, 0.4967], ["Ga", 0.0, 0.0, 0.4967], ["Ga", 0.1667, 0.3333, 0.4967], ["Ga", 0.3333, 0.6667, 0.4967], ["Ga", 0.3333, 0.1667, 0.4967], ["Ga", 0.5, 0.5, 0.4967], ["Ga", 0.6667, 0.8333, 0.4967], ["Ga", 0.5, 0.0, 0.4967], ["Ga", 0.6667, 0.3333, 0.4967], ["Ga", 0.8333, 0.6667, 0.4967], ["Ga", 0.8333, 0.1667, 0.4967], ["N", 0.1667, 0.6667, 0.4828], ["N", 0.3333, 1.0, 0.4828], ["N", 0.1667, 0.1667, 0.4828], ["N", 0.3333, 0.5, 0.4828], ["N", 0.5, 0.8333, 0.4828], ["N", 0.5, 0.3333, 0.4828], ["N", 0.6667, 0.6667, 0.4828], ["N", 0.8333, 1.0, 0.4828], ["N", 0.6667, 0.1667, 0.4828], ["N", 0.8333, 0.5, 0.4828], ["N", 0.0, 0.8333, 0.4828], ["N", 1.0, 0.3333, 0.4828], ["Ga", 0.1667, 0.6667, 0.4403], ["Ga", 0.3333, 1.0, 0.4403], ["Ga", 0.1667, 0.1667, 0.4403], ["Ga", 0.3333, 0.5, 0.4403], ["Ga", 0.5, 0.8333, 0.4403], ["Ga", 0.5, 0.3333, 0.4403], ["Ga", 0.6667, 0.6667, 0.4403], ["Ga", 0.8333, 1.0, 0.4403], ["Ga", 0.6667, 0.1667, 0.4403], ["Ga", 0.8333, 0.5, 0.4403], ["Ga", 0.0, 0.8333, 0.4403], ["Ga", 1.0, 0.3333, 0.4403], ["N", 0.0, 0.5, 0.4264], ["N", 0.1667, 0.8333, 0.4264], ["N", 0.0, 0.0, 0.4264], ["N", 0.1667, 0.3333, 0.4264], ["N", 0.3333, 0.6667, 0.4264], ["N", 0.3333, 0.1667, 0.4264], ["N", 0.5, 0.5, 0.4264], ["N", 0.6667, 0.8333, 0.4264], ["N", 0.5, 0.0, 0.4264], ["N", 0.6667, 0.3333, 0.4264], ["N", 0.8333, 0.6667, 0.4264], ["N", 0.8333, 0.1667, 0.4264], ["Ga", 0.0, 0.5, 0.3839], ["Ga", 0.1667, 0.8333, 0.3839], ["Ga", 0.0, 0.0, 0.3839], ["Ga", 0.1667, 0.3333, 0.3839], ["Ga", 0.3333, 0.6667, 0.3839], ["Ga", 0.3333, 0.1667, 0.3839], ["Ga", 0.5, 0.5, 0.3839], ["Ga", 0.6667, 0.8333, 0.3839], ["Ga", 0.5, 0.0, 0.3839], ["Ga", 0.6667, 0.3333, 0.3839], ["Ga", 0.8333, 0.6667, 0.3839], ["Ga", 0.8333, 0.1667, 0.3839], ["N", 0.1667, 0.6667, 0.3699], ["N", 0.3333, 1.0, 0.3699], ["N", 0.1667, 0.1667, 0.3699], ["N", 0.3333, 0.5, 0.3699], ["N", 0.5, 0.8333, 0.3699], ["N", 0.5, 0.3333, 0.3699], ["N", 0.6667, 0.6667, 0.3699], ["N", 0.8333, 1.0, 0.3699], ["N", 0.6667, 0.1667, 0.3699], ["N", 0.8333, 0.5, 0.3699], ["N", 0.0, 0.8333, 0.3699], ["N", 1.0, 0.3333, 0.3699], ["H", 0.3333, 1.0, 0.3478], ["H", 0.1667, 0.1667, 0.3478], ["H", 0.3333, 0.5, 0.3478], ["H", 0.5, 0.8333, 0.3478], ["H", 0.6667, 0.6667, 0.3478], ["H", 0.6667, 0.1667, 0.3478], ["H", 0.8333, 0.5, 0.3478], ["H", 0.0, 0.8333, 0.3478], ["H", 1.0, 0.3333, 0.3478], ["Ga", 0.0052, 0.5031, 0.9976], ["Ga", 0.1696, 0.8336, 0.9999], ["Ga", 0.0059, 0.0018, 0.0012], ["Ga", 0.1706, 0.3345, 0.0086], ["Ga", 0.3433, 0.6697, 0.9972], ["Ga", 0.3404, 0.1708, 0.9986], ["Ga", 0.5038, 0.4984, 0.0024], ["Ga", 0.6728, 0.844, 0.0016], ["Ga", 0.5028, 0.0022, 0.9991], ["Ga", 0.6695, 0.3355, 0.9989], ["Ga", 0.8304, 0.672, 0.9989], ["Ga", 0.8399, 0.1696, 0.9998], ["N", 0.1731, 0.6665, 0.0124], ["N", 0.3354, 0.0023, 0.0133], ["N", 0.1737, 0.1691, 0.0148], ["N", 0.3368, 0.5031, 0.0143], ["N", 0.5015, 0.8362, 0.0141], ["N", 0.5036, 0.3322, 0.015], ["N", 0.6669, 0.6716, 0.0146], ["N", 0.8421, 0.0068, 0.0151], ["N", 0.6717, 0.1685, 0.0133], ["N", 0.8382, 0.5048, 0.0121], ["N", 0.002, 0.8327, 0.0139], ["N", 0.0043, 0.3384, 0.0141], ["Ga", 0.1678, 0.6664, 0.0553], ["Ga", 0.3339, 0.0003, 0.0558], ["Ga", 0.1679, 0.1649, 0.0575], ["Ga", 0.3358, 0.5032, 0.0573], ["Ga", 0.4998, 0.8339, 0.0561], ["Ga", 0.5005, 0.3323, 0.0567], ["Ga", 0.6677, 0.6679, 0.0567], ["Ga", 0.8344, 0.001, 0.0569], ["Ga", 0.6667, 0.1667, 0.0558], ["Ga", 0.8339, 0.5008, 0.0553], ["Ga", 0.0001, 0.8324, 0.0562], ["Ga", 0.9982, 0.3341, 0.0571], ["N", 0.0, 0.5, 0.0703], ["N", 0.1667, 0.8333, 0.0703], ["N", 0.0, 0.0, 0.0703], ["N", 0.1667, 0.3333, 0.0703], ["N", 0.3333, 0.6667, 0.0703], ["N", 0.3333, 0.1667, 0.0703], ["N", 0.5, 0.5, 0.0703], ["N", 0.6667, 0.8333, 0.0703], ["N", 0.5, 0.0, 0.0703], ["N", 0.6667, 0.3333, 0.0703], ["N", 0.8333, 0.6667, 0.0703], ["N", 0.8333, 0.1667, 0.0703], ["Ga", 0.0, 0.5, 0.1128], ["Ga", 0.1667, 0.8333, 0.1128], ["Ga", 0.0, 0.0, 0.1128], ["Ga", 0.1667, 0.3333, 0.1128], ["Ga", 0.3333, 0.6667, 0.1128], ["Ga", 0.3333, 0.1667, 0.1128], ["Ga", 0.5, 0.5, 0.1128], ["Ga", 0.6667, 0.8333, 0.1128], ["Ga", 0.5, 0.0, 0.1128], ["Ga", 0.6667, 0.3333, 0.1128], ["Ga", 0.8333, 0.6667, 0.1128], ["Ga", 0.8333, 0.1667, 0.1128], ["N", 0.1667, 0.6667, 0.1268], ["N", 0.3333, 1.0, 0.1268], ["N", 0.1667, 0.1667, 0.1268], ["N", 0.3333, 0.5, 0.1268], ["N", 0.5, 0.8333, 0.1268], ["N", 0.5, 0.3333, 0.1268], ["N", 0.6667, 0.6667, 0.1268], ["N", 0.8333, 1.0, 0.1268], ["N", 0.6667, 0.1667, 0.1268], ["N", 0.8333, 0.5, 0.1268], ["N", 0.0, 0.8333, 0.1268], ["N", 1.0, 0.3333, 0.1268], ["Ga", 0.1667, 0.6667, 0.1693], ["Ga", 0.3333, 1.0, 0.1693], ["Ga", 0.1667, 0.1667, 0.1693], ["Ga", 0.3333, 0.5, 0.1693], ["Ga", 0.5, 0.8333, 0.1693], ["Ga", 0.5, 0.3333, 0.1693], ["Ga", 0.6667, 0.6667, 0.1693], ["Ga", 0.8333, 1.0, 0.1693], ["Ga", 0.6667, 0.1667, 0.1693], ["Ga", 0.8333, 0.5, 0.1693], ["Ga", 0.0, 0.8333, 0.1693], ["Ga", 1.0, 0.3333, 0.1693], ["N", 0.0, 0.5, 0.1832], ["N", 0.1667, 0.8333, 0.1832], ["N", 0.0, 0.0, 0.1832], ["N", 0.1667, 0.3333, 0.1832], ["N", 0.3333, 0.6667, 0.1832], ["N", 0.3333, 0.1667, 0.1832], ["N", 0.5, 0.5, 0.1832], ["N", 0.6667, 0.8333, 0.1832], ["N", 0.5, 0.0, 0.1832], ["N", 0.6667, 0.3333, 0.1832], ["N", 0.8333, 0.6667, 0.1832], ["N", 0.8333, 0.1667, 0.1832], ["Ga", 0.0, 0.5, 0.2257], ["Ga", 0.1667, 0.8333, 0.2257], ["Ga", 0.0, 0.0, 0.2257], ["Ga", 0.1667, 0.3333, 0.2257], ["Ga", 0.3333, 0.6667, 0.2257], ["Ga", 0.3333, 0.1667, 0.2257], ["Ga", 0.5, 0.5, 0.2257], ["Ga", 0.6667, 0.8333, 0.2257], ["Ga", 0.5, 0.0, 0.2257], ["Ga", 0.6667, 0.3333, 0.2257], ["Ga", 0.8333, 0.6667, 0.2257], ["Ga", 0.8333, 0.1667, 0.2257], ["N", 0.1667, 0.6667, 0.2396], ["N", 0.3333, 1.0, 0.2396], ["N", 0.1667, 0.1667, 0.2396], ["N", 0.3333, 0.5, 0.2396], ["N", 0.5, 0.8333, 0.2396], ["N", 0.5, 0.3333, 0.2396], ["N", 0.6667, 0.6667, 0.2396], ["N", 0.8333, 1.0, 0.2396], ["N", 0.6667, 0.1667, 0.2396], ["N", 0.8333, 0.5, 0.2396], ["N", 0.0, 0.8333, 0.2396], ["N", 1.0, 0.3333, 0.2396], ["H", 0.3333, 1.0, 0.2618], ["H", 0.1667, 0.1667, 0.2618], ["H", 0.3333, 0.5, 0.2618], ["H", 0.5, 0.8333, 0.2618], ["H", 0.6667, 0.6667, 0.2618], ["H", 0.6667, 0.1667, 0.2618], ["H", 0.8333, 0.5, 0.2618], ["H", 0.0, 0.8333, 0.2618], ["H", 1.0, 0.3333, 0.2618], ["O", 0.0164, 0.4916, 0.8889], ["O", 0.0762, 0.8653, 0.8525], ["O", 0.4405, 0.3131, 0.6993], ["Y", 0.3462, 0.826, 0.9326], ["O", 0.1861, 0.8385, 0.6525], ["O", 0.7457, 0.5724, 0.7197], ["O", 0.8884, 0.1854, 0.9059], ["Y", 0.1919, 0.4892, 0.7126], ["O", 0.4789, 0.9015, 0.7618], ["O", 0.7162, 0.8449, 0.9004], ["O", 0.0218, 0.9963, 0.9029], ["O", 0.0, 0.6745, 0.7597], ["Y", 0.1807, 0.3391, 0.7942], ["O", 0.2442, 0.8913, 0.7878], ["O", 0.1676, 0.826, 0.9595], ["O", 0.8404, 0.1677, 0.648], ["O", 0.6896, 0.337, 0.6491], ["O", 0.0033, 0.4962, 0.7019], ["O", 0.3267, 0.1863, 0.6495], ["Y", 0.4328, 0.4307, 0.8622], ["O", 0.0307, 0.0196, 0.9621], ["Y", 0.8618, 0.806, 0.8727], ["Y", 0.6799, 0.579, 0.8056], ["O", 0.0892, 0.908, 0.7213], ["O", 0.9189, 0.182, 0.797], ["Y", 0.8131, 0.9541, 0.8047], ["Y", 0.8561, 0.472, 0.7376], ["O", 0.0805, 0.4206, 0.8282], ["O", 0.3076, 0.7118, 0.7199], ["Nb", 0.2192, 0.8427, 0.871], ["Y", 0.3845, 0.8375, 0.6765], ["O", 0.1739, 0.6935, 0.8412], ["Y", 0.0425, 0.7419, 0.8077], ["O", 0.6452, 0.6794, 0.7647], ["Y", 0.8684, 0.0063, 0.9345], ["O", 0.5012, 0.0178, 0.6485], ["Y", 0.6582, 0.6357, 0.6783], ["O", 0.3776, 0.0162, 0.711], ["Y", 0.5096, 0.1842, 0.6755], ["O", 0.8577, 0.5364, 0.8241], ["O", 0.1779, 0.3737, 0.8837], ["Y", 0.805, 0.4533, 0.8688], ["Y", 0.5435, 0.7791, 0.7354], ["O", 0.8809, 0.7985, 0.7986], ["Y", 0.5341, 0.4545, 0.742], ["O", 0.3179, 0.727, 0.8871], ["Y", 0.049, 0.376, 0.9232], ["O", 0.8659, 0.1874, 0.96], ["O", 0.6579, 0.3259, 0.9595], ["Y", 0.7952, 0.9919, 0.6776], ["O", 0.3493, 0.234, 0.8901], ["O", 0.6909, 0.8754, 0.9623], ["O", 0.2519, 0.242, 0.8293], ["Nb", 0.1744, 0.5254, 0.8594], ["O", 0.4836, 0.486, 0.6488], ["O", 0.4689, 0.5755, 0.7117], ["O", 0.9895, 0.9955, 0.6519], ["Y", 0.6783, 0.1659, 0.9347], ["Y", 0.5037, 0.1546, 0.8724], ["Y", 0.565, 0.1203, 0.7439], ["O", 0.9102, 0.1856, 0.7099], ["O", 0.1795, 0.3432, 0.6478], ["Y", 0.6001, 0.678, 0.9395], ["O", 0.3599, 0.9837, 0.8447], ["O", 0.8167, 0.9783, 0.7555], ["O", 0.8047, 0.2549, 0.757], ["O", 0.0122, 0.4984, 0.9568], ["Y", 0.4429, 0.9221, 0.8068], ["O", 0.9145, 0.0167, 0.8486], ["Y", 0.9473, 0.637, 0.9345], ["O", 0.6617, 0.8082, 0.6503], ["Y", 0.8498, 0.3257, 0.6762], ["O", 0.59, 0.0182, 0.8945], ["O", 0.6195, 0.914, 0.8325], ["O", 0.839, 0.6631, 0.6514], ["O", 0.3385, 0.178, 0.9586], ["Y", 0.127, 0.1514, 0.8679], ["Nb", 0.9343, 0.1804, 0.7501], ["Y", 0.24, 0.1372, 0.7263], ["O", 0.3382, 0.99, 0.9011], ["O", 0.6867, 0.4209, 0.7747], ["Y", 0.4228, 0.2338, 0.8016], ["O", 0.3751, 0.6735, 0.9573], ["Y", 0.5318, 0.7604, 0.8694], ["O", 0.0964, 0.3944, 0.7545], ["Y", 0.7854, 0.3096, 0.8033], ["O", 0.5031, 0.5384, 0.9029], ["O", 0.1117, 0.7829, 0.906], ["Y", 0.4961, 0.3457, 0.931], ["Y", 0.1824, 0.0062, 0.9324], ["O", 0.1057, 0.1644, 0.7599], ["O", 0.811, 0.685, 0.9591], ["O", 0.3213, 0.654, 0.652], ["Y", 0.2255, 0.8292, 0.7425], ["O", 0.6841, 0.27, 0.7077], ["O", 0.6547, 0.6699, 0.8473], ["Y", 0.7704, 0.0855, 0.8668], ["O", 0.4189, 0.424, 0.7868], ["O", 0.5012, 0.4882, 0.9633], ["Nb", 0.3235, 0.3386, 0.6685], ["O", 0.5004, 0.0016, 0.9589], ["O", 0.358, 0.575, 0.846], ["Y", 0.0122, 0.8405, 0.6744], ["O", 0.6486, 0.3091, 0.9031], ["O", 0.4167, 0.2065, 0.7548], ["O", 0.5616, 0.3585, 0.8399], ["O", 0.5655, 0.1401, 0.7962], ["O", 0.2071, 0.2974, 0.7022], ["O", 0.596, 0.9298, 0.7019], ["Y", 0.8672, 0.787, 0.7449], ["O", 0.8153, 0.829, 0.7012], ["O", 0.8258, 0.6207, 0.8962], ["O", 0.7378, 0.2434, 0.8492]]}, "structure_after_r2scan": {"lattice_angstrom": [[9.567, 5.524, 0.0], [-9.567, 5.524, 0.0], [0.0, 0.0, 46.03]], "sites_fractional": [["Ga", 0.0015, 0.5018, 0.6019], ["Ga", 0.1702, 0.8348, 0.6123], ["Ga", 0.9956, 0.9991, 0.612], ["Ga", 0.1676, 0.334, 0.6099], ["Ga", 0.3325, 0.6617, 0.6112], ["Ga", 0.3283, 0.1688, 0.61], ["Ga", 0.4973, 0.4968, 0.6082], ["Ga", 0.6627, 0.8267, 0.6104], ["Ga", 0.4999, 0.999, 0.61], ["Ga", 0.6627, 0.3286, 0.6101], ["Ga", 0.8333, 0.6655, 0.611], ["Ga", 0.8289, 0.1609, 0.6094], ["N", 0.1682, 0.6691, 0.5955], ["N", 0.3322, 0.0024, 0.5966], ["N", 0.1608, 0.1647, 0.5961], ["N", 0.332, 0.498, 0.5949], ["N", 0.4977, 0.8306, 0.5961], ["N", 0.4984, 0.3306, 0.5954], ["N", 0.6665, 0.6621, 0.5956], ["N", 0.8301, 0.9956, 0.5959], ["N", 0.6658, 0.1651, 0.5952], ["N", 0.8311, 0.4976, 0.5959], ["N", 0.0013, 0.8331, 0.5973], ["N", 0.9991, 0.3318, 0.5961], ["Ga", 0.1696, 0.6699, 0.5528], ["Ga", 0.3332, 0.0006, 0.554], ["Ga", 0.1656, 0.1657, 0.5537], ["Ga", 0.3333, 0.5002, 0.5531], ["Ga", 0.5002, 0.8333, 0.5539], ["Ga", 0.4994, 0.3327, 0.5533], ["Ga", 0.6668, 0.6665, 0.5535], ["Ga", 0.833, 0.9986, 0.5537], ["Ga", 0.6661, 0.166, 0.5533], ["Ga", 0.8309, 0.5, 0.5528], ["Ga", 0.0007, 0.8339, 0.5545], ["Ga", 0.0, 0.3311, 0.5527], ["N", 0.0, 0.5, 0.5392], ["N", 0.1667, 0.8333, 0.5392], ["N", 0.0, 0.0, 0.5392], ["N", 0.1667, 0.3333, 0.5392], ["N", 0.3333, 0.6667, 0.5392], ["N", 0.3333, 0.1667, 0.5392], ["N", 0.5, 0.5, 0.5392], ["N", 0.6667, 0.8333, 0.5392], ["N", 0.5, 0.0, 0.5392], ["N", 0.6667, 0.3333, 0.5392], ["N", 0.8333, 0.6667, 0.5392], ["N", 0.8333, 0.1667, 0.5392], ["Ga", 0.0, 0.5, 0.4967], ["Ga", 0.1667, 0.8333, 0.4967], ["Ga", 0.0, 0.0, 0.4967], ["Ga", 0.1667, 0.3333, 0.4967], ["Ga", 0.3333, 0.6667, 0.4967], ["Ga", 0.3333, 0.1667, 0.4967], ["Ga", 0.5, 0.5, 0.4967], ["Ga", 0.6667, 0.8333, 0.4967], ["Ga", 0.5, 0.0, 0.4967], ["Ga", 0.6667, 0.3333, 0.4967], ["Ga", 0.8333, 0.6667, 0.4967], ["Ga", 0.8333, 0.1667, 0.4967], ["N", 0.1667, 0.6667, 0.4828], ["N", 0.3333, 1.0, 0.4828], ["N", 0.1667, 0.1667, 0.4828], ["N", 0.3333, 0.5, 0.4828], ["N", 0.5, 0.8333, 0.4828], ["N", 0.5, 0.3333, 0.4828], ["N", 0.6667, 0.6667, 0.4828], ["N", 0.8333, 1.0, 0.4828], ["N", 0.6667, 0.1667, 0.4828], ["N", 0.8333, 0.5, 0.4828], ["N", 0.0, 0.8333, 0.4828], ["N", 1.0, 0.3333, 0.4828], ["Ga", 0.1667, 0.6667, 0.4403], ["Ga", 0.3333, 1.0, 0.4403], ["Ga", 0.1667, 0.1667, 0.4403], ["Ga", 0.3333, 0.5, 0.4403], ["Ga", 0.5, 0.8333, 0.4403], ["Ga", 0.5, 0.3333, 0.4403], ["Ga", 0.6667, 0.6667, 0.4403], ["Ga", 0.8333, 1.0, 0.4403], ["Ga", 0.6667, 0.1667, 0.4403], ["Ga", 0.8333, 0.5, 0.4403], ["Ga", 0.0, 0.8333, 0.4403], ["Ga", 1.0, 0.3333, 0.4403], ["N", 0.0, 0.5, 0.4264], ["N", 0.1667, 0.8333, 0.4264], ["N", 0.0, 0.0, 0.4264], ["N", 0.1667, 0.3333, 0.4264], ["N", 0.3333, 0.6667, 0.4264], ["N", 0.3333, 0.1667, 0.4264], ["N", 0.5, 0.5, 0.4264], ["N", 0.6667, 0.8333, 0.4264], ["N", 0.5, 0.0, 0.4264], ["N", 0.6667, 0.3333, 0.4264], ["N", 0.8333, 0.6667, 0.4264], ["N", 0.8333, 0.1667, 0.4264], ["Ga", 0.0, 0.5, 0.3839], ["Ga", 0.1667, 0.8333, 0.3839], ["Ga", 0.0, 0.0, 0.3839], ["Ga", 0.1667, 0.3333, 0.3839], ["Ga", 0.3333, 0.6667, 0.3839], ["Ga", 0.3333, 0.1667, 0.3839], ["Ga", 0.5, 0.5, 0.3839], ["Ga", 0.6667, 0.8333, 0.3839], ["Ga", 0.5, 0.0, 0.3839], ["Ga", 0.6667, 0.3333, 0.3839], ["Ga", 0.8333, 0.6667, 0.3839], ["Ga", 0.8333, 0.1667, 0.3839], ["N", 0.1667, 0.6667, 0.3699], ["N", 0.3333, 1.0, 0.3699], ["N", 0.1667, 0.1667, 0.3699], ["N", 0.3333, 0.5, 0.3699], ["N", 0.5, 0.8333, 0.3699], ["N", 0.5, 0.3333, 0.3699], ["N", 0.6667, 0.6667, 0.3699], ["N", 0.8333, 1.0, 0.3699], ["N", 0.6667, 0.1667, 0.3699], ["N", 0.8333, 0.5, 0.3699], ["N", 0.0, 0.8333, 0.3699], ["N", 1.0, 0.3333, 0.3699], ["H", 0.3333, 1.0, 0.3478], ["H", 0.1667, 0.1667, 0.3478], ["H", 0.3333, 0.5, 0.3478], ["H", 0.5, 0.8333, 0.3478], ["H", 0.6667, 0.6667, 0.3478], ["H", 0.6667, 0.1667, 0.3478], ["H", 0.8333, 0.5, 0.3478], ["H", 0.0, 0.8333, 0.3478], ["H", 1.0, 0.3333, 0.3478], ["Ga", 0.0006, 0.5033, 0.9988], ["Ga", 0.1682, 0.834, 0.9969], ["Ga", 0.0023, 0.0007, 0.9996], ["Ga", 0.1701, 0.3349, 0.0085], ["Ga", 0.3333, 0.668, 0.9966], ["Ga", 0.336, 0.1682, 0.9993], ["Ga", 0.503, 0.5024, 0.0007], ["Ga", 0.6675, 0.8364, 0.9993], ["Ga", 0.5015, 0.0015, 0.0002], ["Ga", 0.6661, 0.3362, 0.0001], ["Ga", 0.8327, 0.6704, 0.9998], ["Ga", 0.8379, 0.1696, 0.9998], ["N", 0.1675, 0.6684, 0.0127], ["N", 0.3327, 0.0001, 0.0131], ["N", 0.1688, 0.167, 0.0146], ["N", 0.3357, 0.5043, 0.0139], ["N", 0.4994, 0.833, 0.0133], ["N", 0.4991, 0.3341, 0.0146], ["N", 0.6676, 0.6704, 0.0143], ["N", 0.8364, 0.0032, 0.0137], ["N", 0.6709, 0.1694, 0.0136], ["N", 0.8345, 0.5027, 0.0135], ["N", 0.0036, 0.8352, 0.0132], ["N", 0.0025, 0.3372, 0.0139], ["Ga", 0.1673, 0.6677, 0.0552], ["Ga", 0.3327, 0.9992, 0.0557], ["Ga", 0.167, 0.1644, 0.0573], ["Ga", 0.3362, 0.5037, 0.0569], ["Ga", 0.4999, 0.8331, 0.0556], ["Ga", 0.4998, 0.3332, 0.0564], ["Ga", 0.6675, 0.6678, 0.0563], ["Ga", 0.8333, 0.9999, 0.056], ["Ga", 0.6668, 0.1668, 0.056], ["Ga", 0.8334, 0.5006, 0.0559], ["Ga", 0.001, 0.8331, 0.0557], ["Ga", 0.9981, 0.334, 0.0571], ["N", 0.0, 0.5, 0.0703], ["N", 0.1667, 0.8333, 0.0703], ["N", 0.0, 0.0, 0.0703], ["N", 0.1667, 0.3333, 0.0703], ["N", 0.3333, 0.6667, 0.0703], ["N", 0.3333, 0.1667, 0.0703], ["N", 0.5, 0.5, 0.0703], ["N", 0.6667, 0.8333, 0.0703], ["N", 0.5, 0.0, 0.0703], ["N", 0.6667, 0.3333, 0.0703], ["N", 0.8333, 0.6667, 0.0703], ["N", 0.8333, 0.1667, 0.0703], ["Ga", 0.0, 0.5, 0.1128], ["Ga", 0.1667, 0.8333, 0.1128], ["Ga", 0.0, 0.0, 0.1128], ["Ga", 0.1667, 0.3333, 0.1128], ["Ga", 0.3333, 0.6667, 0.1128], ["Ga", 0.3333, 0.1667, 0.1128], ["Ga", 0.5, 0.5, 0.1128], ["Ga", 0.6667, 0.8333, 0.1128], ["Ga", 0.5, 0.0, 0.1128], ["Ga", 0.6667, 0.3333, 0.1128], ["Ga", 0.8333, 0.6667, 0.1128], ["Ga", 0.8333, 0.1667, 0.1128], ["N", 0.1667, 0.6667, 0.1268], ["N", 0.3333, 1.0, 0.1268], ["N", 0.1667, 0.1667, 0.1268], ["N", 0.3333, 0.5, 0.1268], ["N", 0.5, 0.8333, 0.1268], ["N", 0.5, 0.3333, 0.1268], ["N", 0.6667, 0.6667, 0.1268], ["N", 0.8333, 1.0, 0.1268], ["N", 0.6667, 0.1667, 0.1268], ["N", 0.8333, 0.5, 0.1268], ["N", 0.0, 0.8333, 0.1268], ["N", 1.0, 0.3333, 0.1268], ["Ga", 0.1667, 0.6667, 0.1693], ["Ga", 0.3333, 1.0, 0.1693], ["Ga", 0.1667, 0.1667, 0.1693], ["Ga", 0.3333, 0.5, 0.1693], ["Ga", 0.5, 0.8333, 0.1693], ["Ga", 0.5, 0.3333, 0.1693], ["Ga", 0.6667, 0.6667, 0.1693], ["Ga", 0.8333, 1.0, 0.1693], ["Ga", 0.6667, 0.1667, 0.1693], ["Ga", 0.8333, 0.5, 0.1693], ["Ga", 0.0, 0.8333, 0.1693], ["Ga", 1.0, 0.3333, 0.1693], ["N", 0.0, 0.5, 0.1832], ["N", 0.1667, 0.8333, 0.1832], ["N", 0.0, 0.0, 0.1832], ["N", 0.1667, 0.3333, 0.1832], ["N", 0.3333, 0.6667, 0.1832], ["N", 0.3333, 0.1667, 0.1832], ["N", 0.5, 0.5, 0.1832], ["N", 0.6667, 0.8333, 0.1832], ["N", 0.5, 0.0, 0.1832], ["N", 0.6667, 0.3333, 0.1832], ["N", 0.8333, 0.6667, 0.1832], ["N", 0.8333, 0.1667, 0.1832], ["Ga", 0.0, 0.5, 0.2257], ["Ga", 0.1667, 0.8333, 0.2257], ["Ga", 0.0, 0.0, 0.2257], ["Ga", 0.1667, 0.3333, 0.2257], ["Ga", 0.3333, 0.6667, 0.2257], ["Ga", 0.3333, 0.1667, 0.2257], ["Ga", 0.5, 0.5, 0.2257], ["Ga", 0.6667, 0.8333, 0.2257], ["Ga", 0.5, 0.0, 0.2257], ["Ga", 0.6667, 0.3333, 0.2257], ["Ga", 0.8333, 0.6667, 0.2257], ["Ga", 0.8333, 0.1667, 0.2257], ["N", 0.1667, 0.6667, 0.2396], ["N", 0.3333, 1.0, 0.2396], ["N", 0.1667, 0.1667, 0.2396], ["N", 0.3333, 0.5, 0.2396], ["N", 0.5, 0.8333, 0.2396], ["N", 0.5, 0.3333, 0.2396], ["N", 0.6667, 0.6667, 0.2396], ["N", 0.8333, 1.0, 0.2396], ["N", 0.6667, 0.1667, 0.2396], ["N", 0.8333, 0.5, 0.2396], ["N", 0.0, 0.8333, 0.2396], ["N", 1.0, 0.3333, 0.2396], ["H", 0.3333, 1.0, 0.2618], ["H", 0.1667, 0.1667, 0.2618], ["H", 0.3333, 0.5, 0.2618], ["H", 0.5, 0.8333, 0.2618], ["H", 0.6667, 0.6667, 0.2618], ["H", 0.6667, 0.1667, 0.2618], ["H", 0.8333, 0.5, 0.2618], ["H", 0.0, 0.8333, 0.2618], ["H", 1.0, 0.3333, 0.2618], ["O", 0.9917, 0.4926, 0.8938], ["O", 0.0516, 0.8404, 0.8454], ["O", 0.3997, 0.2732, 0.7029], ["Y", 0.3703, 0.8402, 0.9309], ["O", 0.1805, 0.8355, 0.6524], ["O", 0.7149, 0.5494, 0.72], ["O", 0.8837, 0.1834, 0.9019], ["Y", 0.1375, 0.4532, 0.717], ["O", 0.4591, 0.8801, 0.7627], ["O", 0.7097, 0.8455, 0.8985], ["O", 0.0107, 0.014, 0.9005], ["O", 0.9703, 0.6485, 0.7575], ["Y", 0.1511, 0.3232, 0.7965], ["O", 0.2127, 0.8513, 0.7875], ["O", 0.1673, 0.8306, 0.9557], ["O", 0.831, 0.1586, 0.649], ["O", 0.6615, 0.3201, 0.6497], ["O", 0.9647, 0.4721, 0.7022], ["O", 0.3264, 0.1998, 0.6502], ["Y", 0.3827, 0.3888, 0.8656], ["O", 0.0197, 0.0189, 0.9602], ["Y", 0.8729, 0.8125, 0.873], ["Y", 0.6456, 0.5508, 0.8056], ["O", 0.0684, 0.8929, 0.7226], ["O", 0.8648, 0.1483, 0.7997], ["Y", 0.7686, 0.9093, 0.8071], ["Y", 0.8196, 0.4425, 0.7385], ["O", 0.0479, 0.3669, 0.8393], ["O", 0.2801, 0.6787, 0.7208], ["Nb", 0.1913, 0.8286, 0.8689], ["Y", 0.3703, 0.8181, 0.6766], ["O", 0.1371, 0.6613, 0.841], ["Y", 0.0056, 0.7062, 0.8055], ["O", 0.6034, 0.6452, 0.7634], ["Y", 0.8558, 0.0075, 0.9333], ["O", 0.4946, 0.0028, 0.6496], ["Y", 0.6552, 0.6297, 0.6771], ["O", 0.3571, 0.9832, 0.7108], ["Y", 0.4744, 0.1586, 0.6757], ["O", 0.8217, 0.5053, 0.8248], ["O", 0.1767, 0.3895, 0.8912], ["Y", 0.7799, 0.4426, 0.8712], ["Y", 0.5057, 0.7472, 0.7356], ["O", 0.8482, 0.7657, 0.7949], ["Y", 0.5026, 0.425, 0.7419], ["O", 0.2871, 0.7176, 0.8861], ["Y", 0.0326, 0.3723, 0.9268], ["O", 0.8607, 0.1876, 0.9591], ["O", 0.6467, 0.3263, 0.9609], ["Y", 0.784, 0.9796, 0.6784], ["O", 0.3326, 0.2199, 0.8965], ["O", 0.683, 0.8482, 0.9596], ["O", 0.214, 0.2241, 0.8335], ["Nb", 0.1574, 0.5192, 0.8631], ["O", 0.4841, 0.4825, 0.6486], ["O", 0.4405, 0.5323, 0.7046], ["O", 0.9808, 0.9885, 0.652], ["Y", 0.6722, 0.1743, 0.936], ["Y", 0.4754, 0.1398, 0.8747], ["Y", 0.5274, 0.0979, 0.7453], ["O", 0.8843, 0.1676, 0.714], ["O", 0.1843, 0.3442, 0.6498], ["Y", 0.6528, 0.6693, 0.9328], ["O", 0.3312, 0.9732, 0.8444], ["O", 0.7851, 0.9493, 0.7575], ["O", 0.7618, 0.2257, 0.7588], ["O", 0.9936, 0.4927, 0.9586], ["Y", 0.4106, 0.8955, 0.8073], ["O", 0.8774, 0.9984, 0.8484], ["Y", 0.9621, 0.6427, 0.9327], ["O", 0.6601, 0.8033, 0.6495], ["Y", 0.8127, 0.3025, 0.6768], ["O", 0.5666, 0.0111, 0.9005], ["O", 0.5811, 0.8921, 0.8347], ["O", 0.8368, 0.6575, 0.651], ["O", 0.327, 0.1725, 0.9595], ["Y", 0.0581, 0.1726, 0.8677], ["Nb", 0.891, 0.1493, 0.7548], ["Y", 0.1987, 0.1209, 0.7284], ["O", 0.3093, 0.9646, 0.9003], ["O", 0.65, 0.3941, 0.7744], ["Y", 0.3751, 0.2009, 0.8036], ["O", 0.326, 0.6645, 0.9573], ["Y", 0.5211, 0.7224, 0.8691], ["O", 0.0525, 0.3794, 0.7603], ["Y", 0.7407, 0.2777, 0.8051], ["O", 0.4965, 0.5449, 0.8985], ["O", 0.0588, 0.7993, 0.899], ["Y", 0.4832, 0.3392, 0.9336], ["Y", 0.1754, 0.0167, 0.9285], ["O", 0.0724, 0.1504, 0.7636], ["O", 0.8281, 0.6781, 0.96], ["O", 0.3123, 0.6469, 0.6497], ["Y", 0.1987, 0.806, 0.7417], ["O", 0.6485, 0.246, 0.7088], ["O", 0.6677, 0.6924, 0.8426], ["Y", 0.7244, 0.056, 0.8678], ["O", 0.3759, 0.3913, 0.7864], ["O", 0.5051, 0.5054, 0.9613], ["Nb", 0.327, 0.3576, 0.6739], ["O", 0.507, 0.0077, 0.9604], ["O", 0.3297, 0.5514, 0.8461], ["Y", 0.0059, 0.8356, 0.6742], ["O", 0.6252, 0.3004, 0.9042], ["O", 0.3717, 0.1695, 0.7569], ["O", 0.5209, 0.34, 0.8407], ["O", 0.5232, 0.1149, 0.798], ["O", 0.1831, 0.2902, 0.7051], ["O", 0.5762, 0.8899, 0.7015], ["Y", 0.8394, 0.7596, 0.7445], ["O", 0.8111, 0.8182, 0.7004], ["O", 0.7891, 0.6122, 0.9003], ["O", 0.6994, 0.2247, 0.8524]]}, "definitions": "The barrier for holes is the channel's valence edge less the insulator's, and that for electrons is the insulator's conduction edge less the channel's. By our own rule, the glass's valence edge passes over one filled level for every 20 anions, which in oxides usually puts it 0.2 to 0.7 eV under the highest, and with nitrogen can put it further. Its conduction edge passes over up to as many empty levels that are spread over fewer than ten atoms.", "run_times": ["r²SCAN and HSE06 on the channel's crystal (4 atoms): 11 s on 16 vCPUs (Intel Xeon).", "melt, quench and vibrations of the glass with PET-MAD, 6 runs (99 atoms): 1,892 to 1,961 s each on 4 vCPUs (AMD EPYC).", "r²SCAN relaxation of the glass in the DFT code, 6 runs (99 atoms): 139 to 394 s each on 16 vCPUs (AMD EPYC).", "levels of the glass in the DFT code, once with HSE06 and twice with dielectric-dependent PBE0, 6 runs (99 atoms): 186 to 513 s each on 16 vCPUs (AMD EPYC).", "melt and quench of the insulator on the channel with PET-MAD, 10 runs (281 atoms): 784 to 1,412 s each on 16 vCPUs (AMD EPYC, Intel Xeon).", "r²SCAN relaxation of the stack in the DFT code, 10 runs (371 atoms): 398 to 1,115 s each on 16 vCPUs (AMD EPYC, Intel Xeon)."]}